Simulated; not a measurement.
{"formula": "CsCOF3", "space_group": "P2_1/c", "property": "Bader charges", "method": {"name": "r²SCAN, with Bader's analysis of the density", "program": "our DFT code", "known_error": "In our tests on over 100 crystals, our DFT code's and VASP's mean charges of an element differed by 0.01 e in the median, and by about 0.3 e at most, in perchlorates, where our DFT code's match a calculation with all the electrons."}, "notes": ["A Bader charge is not an oxidation state: in a salt it's usually smaller, and in an alloy it also counts how the atoms share the space.", "Our own script averages the atoms' charges, and gives any maximum of the density on a bond between two like atoms of a non-metal or metalloid to those atoms.", "The remaining notes are on the crystal's structure and ground state.", "The gap of a halide in r²SCAN is typically 25 to 35% too narrow, by our tests."], "structure": {"cell": {"a": 5.906, "b": 7.764, "c": 9.513, "beta": 90.67}, "sites": [["Cs", "4e", 0.2289, 0.1567, 0.1811], ["C", "4e", 0.2397, 0.7062, 0.0645], ["O", "4e", 0.0689, 0.7076, 0.5818], ["F", "4e", 0.2659, 0.6282, 0.9324], ["F", "4e", 0.2746, 0.5668, 0.1582], ["F", "4e", 0.4504, 0.703, 0.5797]], "relaxed_in": "r²SCAN", "starting_structure": "a calculated one from the Materials Project"}, "values": {"mean_charges_e": {"Cs": 0.94, "C": 2.44, "O": -1.35, "F": -0.68}, "mean_basin_volumes_Å3": {"Cs": 36.5, "C": 2.2, "O": 18.1, "F": 16.3}}, "ground_state": {"method": "r²SCAN", "program": "our DFT code", "energy_above_hull_meV_per_atom": 0, "magnetic_order": "none"}, "notes_on_the_results": {"notes": ["The basins leave out 3% of the cell, where the density is under 0.001 electrons per bohr³."]}, "run_times": {"this_property": ["Our DFT code, r²SCAN single point with Bader charges (24 atoms, 90 k-points): 13 s on 16 vCPUs (AMD EPYC)."]}}